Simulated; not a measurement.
{"formula": "K2TeSe3", "space_group": "P2_1/c", "property": "orbital make-up of the electronic states", "method": {"name": "r²SCAN+rVV10, with Löwdin's projections of the states", "program": "our DFT code", "known_error": "In our tests on 61 crystals, our DFT code and VASP agreed within 0.05 eV on a centre and 1 point on a share nine times in ten, but another choice of orbitals often changes a share by 10 to 60% of itself, and typically moves a centre by 0.1 eV, or by 0.3 for an early metal's d and 0.7 for a metal's p."}, "notes": ["Our DFT code projects the states on free atoms' orbitals, made orthogonal by Löwdin's method, and our own script averages over energy, so counts and shares are approximate.", "A shell's centre is the mean energy of the middle 80% of its filled states, over all its element's atoms, and its marks are the means around their 10% and 90% points. Its count includes its share of the bonds, so a formally empty shell has one too.", "Energies are from the valence-band top, and states are counted down to −17 eV. A shell may have gaps between its marks, so its centre is a mean and needn't be a level. Weight in a distant band can pull a mark far out, and the centre too.", "The shares of the highest filled and the lowest empty state are means over any states that are degenerate with them. Those within 0.3 eV can differ, since a flatter band nearby can outweigh that state.", "The rest of the states lies in shells that aren't named, such as most elements' outer s, or in no orbital, as between the atoms. Most metals' empty p shells aren't projected on, so their neighbours' counts and shares take in part of that weight.", "These states are calculated without spin–orbit coupling, which would split Se 4p and Te 5p.", "The remaining notes are on the crystal's structure and ground state.", "The gap in r²SCAN+rVV10 is typically 20 to 30% too narrow, by our tests."], "structure": {"cell": {"a": 10.028, "b": 6.551, "c": 13.052, "beta": 105.22}, "sites": [["K", "4e", 0.0095, 0.2449, 0.1253], ["K", "4e", 0.3349, 0.2371, 0.4508], ["Te", "4e", 0.2868, 0.718, 0.1659], ["Se", "4e", 0.0278, 0.7424, 0.1319], ["Se", "4e", 0.3238, 0.7368, 0.4844], ["Se", "4e", 0.3441, 0.1513, 0.7032]], "relaxed_in": "r²SCAN+rVV10", "starting_structure": "a calculated one from the Materials Project"}, "values": {"filled_shells": {"K 3p": {"electrons_per_atom": 6.0, "centre_eV": -12.74, "lower_mark_eV": -12.9, "upper_mark_eV": -12.4}, "Te 5s": {"electrons_per_atom": 1.8, "centre_eV": -11.52, "lower_mark_eV": -14.0, "upper_mark_eV": -6.3}, "Te 5p": {"electrons_per_atom": 3.3, "centre_eV": null, "lower_mark_eV": null, "upper_mark_eV": -2.5}, "Se 4p": {"electrons_per_atom": 4.8, "centre_eV": -1.18, "lower_mark_eV": -4.0, "upper_mark_eV": -0.3}}, "shares_within_0.3_eV_of_the_valence_band_top_percent": {"Se 4p": 90, "Te 5p": 4, "Te 5s": 3, "the rest": 2}, "shares_within_0.3_eV_of_the_conduction_band_bottom_percent": {"Se 4p": 50, "Te 5p": 33, "Te 5s": 6, "the rest": 11}, "shares_of_the_highest_filled_state_percent": {"Se 4p": 88, "Te 5s": 5, "Te 5p": 4, "the rest": 2}, "shares_of_the_lowest_empty_state_percent": {"Se 4p": 50, "Te 5p": 33, "Te 5s": 6, "the rest": 11}}, "ground_state": {"method": "r²SCAN+rVV10", "program": "our DFT code", "energy_above_hull_meV_per_atom": 8, "magnetic_order": "none"}, "notes_on_the_results": {"notes": ["Part of Te 5p lies far down, among the s bands, which pull its lower mark down to −9.6 eV, and can pull its centre too, which comes out at −3.92 eV, so neither is given as a value.", "The highest energy at which K 3p holds most of the states is −12.52 eV, and the next band begins 0.65 eV above that."]}, "run_times": {"this_property": ["Our DFT code, r²SCAN+rVV10 single point with density of states (24 atoms, 36 k-points, 270-point k-mesh for the density of states): 2.0 min on 16 vCPUs (AMD EPYC)."]}}